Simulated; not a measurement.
{"formula": "TbCl2F", "space_group": "C2/c", "property": "electric field gradients and quadrupole couplings", "method": {"name": "r²SCAN", "program": "our DFT code", "known_error": "In our tests on 74 crystals, 83 quadrupole couplings of various elements lay typically 10% from the measured ones, and within 25% four times in five, though small ones can be far off."}, "notes": ["The gradients are for atoms at rest. Vzz is the tensor's principal value of largest size. A coupling is the size of eQVzz/h, for the isotope's tabulated quadrupole moment Q (Stone, IAEA, INDC(NDS)-0833, 2021).", "Any hyperfine field from the 4f moments of Tb is left out.", "The remaining notes are on the crystal's structure and ground state.", "Tb is calculated as trivalent, with its 4f electrons held in the core, so their moment and levels are left out. Its PAW file is pslibrary's, regenerated with an added f projector that was set by agreement with VASP.", "Tb's filled 4f level can really lie above the anions' bands, and narrow the gap greatly.", "The gap in r²SCAN is usually too narrow, unless a real 4f level lies inside it."], "structure": {"cell": {"a": 8.884, "b": 5.808, "c": 6.827, "beta": 109.79}, "sites": [["Tb", "4e", 0, 0.2316, 0.25], ["Cl", "8f", 0.1896, 0.4732, 0.6059], ["F", "4a", 0, 0, 0]], "relaxed_in": "r²SCAN", "starting_structure": "a calculated one from the Materials Project"}, "values": {"sites": {"Tb": {"Vzz_1e21_V_per_m2": null}, "Cl": {"Vzz_1e21_V_per_m2": -7.26, "asymmetry": 0.51, "Vzz_axis": "at 85° to its shortest bond (to Tb)", "isotope": "35Cl", "quadrupole_coupling_size_MHz": 14.3, "highest_NQR_line_MHz": 7.48}, "F": {"Vzz_1e21_V_per_m2": 5.88, "asymmetry": 0.37}}}, "ground_state": {"method": "r²SCAN", "program": "our DFT code", "energy_above_hull_meV_per_atom": 2, "magnetic_order_without_4f_moments": "none"}, "notes_on_the_results": {"notes": ["In 10²¹ V/m², Vzz comes out as −14.6 (asymmetry 0.78) at Tb. That isn't given as a value, since the 4f electrons are frozen as a round shell, which leaves out their own gradient.", "By Löwdin's projections, Cl's p orbital along the axis of Vzz holds 1.91 electrons, and the two across it 1.79 each on average. These counts move charge from anions to cations, so they compare only between sites with like neighbours, and to about 0.03 electron. In our tests an imbalance of under 0.2 electron followed the gradient poorly."]}, "run_times": {"this_property": ["Our DFT code, r²SCAN single point with electric field gradients (8 atoms, 245 k-points): 9 s on 4 vCPUs (AMD EPYC).", "Our DFT code, r²SCAN single point (8 atoms, 245 k-points): 14 s on 4 vCPUs (AMD EPYC).", "Together these used 92 vCPU-seconds."]}}